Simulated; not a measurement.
{"formula": "Ca2SnGeN4", "space_group": "Pmn2_1", "property": "Pockels effect", "method": {"name": "r²SCAN perturbation theory for χ⁽²⁾, the Raman tensors, the Born charges and the vibrations at Γ, in a clamped cell at 0 K and at low optical frequency", "program": "The DFT code, with our own scripts for combining those by Veithen, Gonze and Ghosez's formula", "known_error": "In our tests on three crystals whose gaps in r²SCAN are under 1.5 eV, CdSe's r was 0.9 times the measured one, GaAs's 1.4 times, and CuCl's had the wrong sign."}, "notes": ["r is in Voigt's notation, with x, y and z along a, b and c. Symmetry gives the entries that aren't listed, and all change sign in the inverted crystal.", "Each largest value is over all polarisations of the light and directions of the field. The field's sense, which isn't given, is the one that makes r positive, and its parts' signs follow that.", "A field E changes the refractive index n by −n³rE/2.", "The values leave out spin–orbit coupling.", "The remaining notes are on the crystal's structure and ground state.", "The gap in r²SCAN is typically 20 to 30% too narrow, by our tests."], "caution": "The crystal's structure or ground state is in some doubt; see the notes after the results.", "structure": {"cell": {"a": 6.753, "b": 6.608, "c": 5.441}, "sites": [["Ca", "4b", 0.2484, 0.1703, 0], ["Sn", "2a", 0, 0.3564, 0.4799], ["Ge", "2a", 0, 0.6546, 0.9745], ["N", "2a", 0, 0.3951, 0.1025], ["N", "2a", 0, 0.6341, 0.6358], ["N", "4b", 0.234, 0.8088, 0.053]], "relaxed_in": "r²SCAN", "starting_structure": "a calculated one from the Alexandria database"}, "values": {"largest_r_pm_per_V": 0.83, "largest_n3r_pm_per_V": 11.3, "largest_n3r_over_the_permittivity_along_the_field_pm_per_V": 0.93, "of_the_largest_r": {"light_polarised": "at θ = 37° from z and φ = 0° from x", "field": "at θ = 65° from z and φ = 180° from x", "electrons_part_pm_per_V": 0.05, "ions_part_pm_per_V": 0.78, "clamped_permittivity_along_the_field": 12.1, "vibrations_that_give_most": [{"frequency_cm-1": 465, "part_pm_per_V": 0.4, "kinetic_energy": "90% on N"}, {"frequency_cm-1": 300, "part_pm_per_V": -0.32, "kinetic_energy": "55% on Ca, 17% on Sn, 16% on N and 12% on Ge"}, {"frequency_cm-1": 499, "part_pm_per_V": 0.18, "kinetic_energy": "84% on N"}]}, "r_pm_per_V": {"r51": 0.78, "r33": -0.69, "r23": -0.63, "r42": -0.25, "r13": 0.24}, "electrons_parts_pm_per_V": {"r51": 0.1, "r33": 0.1, "r23": -0.35, "r42": -0.33, "r13": 0.09}, "ions_parts_pm_per_V": {"r51": 0.68, "r33": -0.79, "r23": -0.27, "r42": 0.08, "r13": 0.15}, "refractive_indices_for_light_polarised": {"along a": 2.486, "along b": 2.243, "along c": 2.326}}, "ground_state": {"method": "r²SCAN", "program": "dft", "energy_above_hull_meV_per_atom": 96, "magnetic_order": "none"}, "notes_on_the_results": {"notes": ["The electrons' response keeps r²SCAN's own gap, which is about 1.3 eV on its k-mesh, though a mesh can miss the band edges. The cell is clamped, as above its acoustic resonances, so the part that a piezoelectric strain adds is left out.", "The product n³r is largest for about the same light and field as r.", "The ratio of n³r to the clamped permittivity along the field is largest for about the same light and field as r.", "The remaining notes are on the crystal's structure and ground state.", "In a separate calculation of its elastic constants at 0 K, a strain lowered the structure's energy, so it came out mechanically unstable. These values are for it undistorted."]}, "run_times": {"this_property": ["r²SCAN DFPT Raman tensors and χ⁽²⁾ with their ground state (16 atoms, 80 k-points, 441-point k-mesh for the density and further k-points of its own for the field's response): 6.9 min on 16 vCPUs (Intel Xeon).", "r²SCAN DFPT Γ-point phonons, permittivity and Born charges with their ground state (16 atoms, 96 k-points, further k-points of its own for the field's response): 2.0 min on 16 vCPUs (Intel Xeon).", "Together these used 2.4 vCPU-hours."]}}